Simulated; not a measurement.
{"formula": "La2Mg4PdCu", "space_group": "Amm2", "property": "optical response and colour of a metal", "method": {"name": "r²SCAN", "program": "our DFT code", "known_error": "In our tests on 21 metals, its reflectance near 633 nm missed the measured one by 4 percentage points in the median, but by 19 to 28 in copper, TiN and AuAl₂, and in an earlier test by 38 in VN."}, "notes": ["The spectrum is that of independent particles, without local fields or spin–orbit coupling. The free electrons' damping isn't calculated, but taken as 0.1 eV. The transitions between bands are smeared by 0.1 eV, and their lifetimes, which would smooth peaks and dips, are left out.", "A reflectance is a flat surface's at normal incidence, and the colour is that of its mirror reflection in daylight. They and ε are means over polarisations. The film is free-standing and has that mean ε, and the sunlight is AM1.5G. The sphere is far smaller than the wavelength, and a value for a range is a mean over photon energy.", "r²SCAN misplaces the f levels of La, so the transitions from or to them are unreliable.", "The lowest plasmon is taken as the first energy at which ε₁ rises through zero with an ε₂ under 2, or under 5 if that zero is sharp. The strongest peak of energy loss can lie far higher. Over 8 eV ε₁ often grazes zero, so the plasmon can be many eV wide, and another zero could have counted. Its energy hasn't been tested against measurement."], "structure": {"cell": {"a": 8.254, "b": 4.426, "c": 10.346}, "sites": [["La", "2a", 0, 0, 0], ["La", "2b", 0.5, 0, 0.1137], ["Mg", "4c", 0.1962, 0, 0.7121], ["Mg", "4c", 0.3056, 0, 0.4031], ["Pd", "2a", 0, 0, 0.28], ["Cu", "2b", 0.5, 0, 0.827]], "relaxed_in": "r²SCAN", "starting_structure": "a calculated one from the Open Quantum Materials Database"}, "values": {"unscreened_plasma_energy_of_free_electrons_eV": 3.06, "least_unscreened_plasma_energy_over_polarisations_eV": 2.45, "polarisation_of_plasmon_and_onset": "along b", "lowest_plasmon_eV": 11.01, "interband_onset_eV": null, "reflectance_percent": {"450 nm": 63, "550 nm": 66, "633 nm": 66, "650 nm": 65}, "permittivity_at_633_nm": {"ε1": -10, "ε2": 22}, "interband_ε2": {"0.5 eV": 65, "0.75 eV": 48, "1 eV": 33, "1.25 eV": 29, "1.5 eV": 31, "2 eV": 21, "3 eV": 6.9, "5 eV": 5.8}, "plasmonic_quality_−ε1/ε2_at_633_nm": 0.46, "colour_CIELAB": {"L*": 85, "a*": 0, "b*": 3, "C*": 3}, "sunlight_absorbed_by_an_opaque_piece_percent": 36, "daylight_through_a_10_nm_film_percent": 25, "width_of_hyperbolic_range_eV": 0.0, "absorption_of_a_small_sphere_in_water_um2_per_um3": {"400 to 700 nm": 22, "700 to 1350 nm": 4.7}, "mean_interband_ε2_from_800_to_2500_nm": 39}, "ground_state": {"method": "r²SCAN", "program": "our DFT code", "energy_above_hull_meV_per_atom": 0, "magnetic_order": "none"}, "repeats": [{"of": "a metal's optical spectrum", "report": ["Where the record gives no value, any figure that this repeat has for it isn't a value either.", "Optical spectrum by independent particles, in VASP with r²SCAN, on the structure that r²SCAN relaxed in our DFT code, without local fields or spin–orbit coupling. It takes from our DFT code what the highest bands add to ε₁. The free electrons' damping isn't calculated, but taken as 0.1 eV. VASP smears the transitions by 0.25 eV, against 0.1 in our DFT code, so more of the lowest ones' absorption can show at 0.5 eV.", "The free electrons' plasma energy is 3.10 eV (2.8 along a, 3.9 along b and 2.4 along c). The plasmon is given for light polarised along b, where the crystal conducts best. With the other transitions, the lowest plasmon lies at 11.04 eV, where that polarisation's ε₁ rises through zero and ε₂, with the free electrons' part, is 0.58.", "The transitions between bands give a mean ε₂ of 71 at 0.5 eV, 35 at 1 eV, 21 at 2 eV, 7.3 at 3 eV and 5.8 at 5 eV. For light polarised along b, their ε₂ is already over 1 at 0.3 eV, the lowest energy that is looked at, so no onset is given. A clear window, in which it stays under 1 just above the plasmon, is looked for only where the plasmon lies under 5 eV.", "At 633 nm (1.96 eV) the mean ε is −9.4 + 22i, so that −ε₁/ε₂ is 0.43, and a flat surface reflects 64%, as a mean over polarisations. By axis it reflects 61% along a, 66% along b and 66% along c, a contrast of 5 points.", "It reflects 62% at 450 nm, 65% at 550 nm and 64% at 650 nm. In daylight that is a lightness L* of 84, with a* = −1 (red is positive and green negative) and b* = 3 (yellow is positive and blue negative), for a chroma of 3.", "An opaque piece absorbs 37% of sunlight (AM1.5G), and a free film 10 nm thick, with its ε averaged over directions, would pass 25% of daylight.", "A sphere of it in water, far smaller than the wavelength, has a cross-section for absorption, in μm² for each μm³, of 21 from 400 to 700 nm and 4.7 from 700 to 1350 nm, as means over photon energy. It has no strong, clear peak between 0.5 and 5 eV, but rises to 89 by 5 eV. The sphere's plasmon needs ε₁ near −3.5 and a small ε₂.", "From 800 to 2500 nm the transitions between bands give a mean ε₂ of 40. Within that range their ε₂ is 71 at 0.5 eV, 48 at 0.75 eV, 35 at 1 eV, 30 at 1.25 eV and 29 at 1.5 eV.", "From 0.3 eV, the lowest energy that is looked at, to 1.56 eV, ε₁ is negative for one polarisation and positive for another. But to count as hyperbolic it has to be larger in size than ε₂ in both, and no such range is 0.05 eV wide. Within that stretch it comes nearest at 0.41 eV, where ε is −14 + 100i along a, −45 + 108i along b and 20 + 73i along c.", "These values are from the mean of the spectra on several k-meshes, whose plasma energies are 3.0, 3.1 and 3.1 eV."]}], "notes_on_the_results": {"notes": ["The free electrons' plasma energy is 3.06 eV (2.6 along a, 3.9 along b and 2.5 along c). The plasmon is given for light polarised along b, where the crystal conducts best. That polarisation's ε₁ first rises through zero at 3.83 eV, but with an ε₂ of 4.8 that is too damped to count as a plasmon. With such a loss a zero counts only if its width is under a fifth of its energy, and this one's width is 1.33 eV. The lowest zero that is sharp, or has little loss, is the plasmon at 11.01 eV.", "For light polarised along b, the ε₂ of the transitions between bands is already over 1 at 0.3 eV, the lowest energy that is looked at, so no onset is given. A clear window, in which it stays under 1 just above the plasmon, is looked for only where the plasmon lies under 5 eV.", "At 633 nm, depending on the polarisation, it reflects 63% along a, 66% along b and 68% along c, a contrast of 5 points.", "Between 0.5 and 5 eV, a small sphere of it in water absorbs with its most prominent peak at 3.54 eV, where its cross-section for each volume is 66 μm² per μm³ and ε is −2.3 + 4.7i for the polarisation that absorbs most. By 5 eV that cross-section has risen further, to 89. The sphere's plasmon needs ε₁ near −3.5 and a small ε₂.", "From 0.3 eV, the lowest energy that is looked at, to 1.60 eV, ε₁ is negative for one polarisation and positive for another, and that is the widest of several such stretches. But to count as hyperbolic it has to be larger in size than ε₂ in both, and no such range is 0.05 eV wide. Within that stretch it comes nearest at 0.56 eV, where ε is −19 + 59i along a, −40 + 73i along b and 20 + 61i along c."]}, "run_times": {"this_property": ["Our DFT code, r²SCAN single point with independent-particle optics (8 atoms, 400 k-points, 83 empty bands, k·p interpolation between the k-points): 35 min on 4 vCPUs (AMD EPYC)."]}}